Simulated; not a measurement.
{"formula": "Bi4Ti3O12", "space_group": "Pc", "property": "point defect", "of": {"defect": "Cl on O's site", "site": ["O", "2a", 0.2183, 0.3041, 0.1861]}, "method": {"name": "HSE06 supercell at one k-point, with the atoms held where r²SCAN left them after a search in PBEsol, and corrected for its size", "program": "VASP 6.6.1, with our DFT code for the band gap and the permittivities, and pydefect 0.10.1 for the correction", "known_error": "Twenty donors' levels were 0.13 eV from measured ones on average, but the eight deeper than 0.1 eV were 0.3 off and the worst 1.2."}, "notes": ["The remaining notes are on the crystal's structure and ground state.", "With spin–orbit coupling a gap in r²SCAN is usually too narrow, so it needn't be nearer the real one than the gap without."], "caution": "Some of these results are doubtful; see the notes after them.", "values": {"stable_charges": null, "transition_levels": null}, "structure": {"cell": {"a": 16.789, "b": 5.41, "c": 5.464, "beta": 99.33}, "sites": [["Bi", "2a", 0, 0.227, 0], ["Bi", "2a", 0.154, 0.2712, 0.5815], ["Bi", "2a", 0.4459, 0.2464, 0.7437], ["Bi", "2a", 0.7114, 0.25, 0.8803], ["Ti", "2a", 0.3225, 0.2508, 0.2317], ["Ti", "2a", 0.5814, 0.2524, 0.3573], ["Ti", "2a", 0.8346, 0.252, 0.49], ["O", "2a", 0.0782, 0.4896, 0.8176], ["O", "2a", 0.0784, 0.01, 0.3177], ["O", "2a", 0.2183, 0.3041, 0.1861], ["O", "2a", 0.3347, 0.0352, 0.5378], ["O", "2a", 0.3584, 0.4838, 1.0006], ["O", "2a", 0.4656, 0.1856, 0.348], ["O", "2a", 0.5661, 0.4633, 0.6677], ["O", "2a", 0.6004, 0.0267, 0.1244], ["O", "2a", 0.6983, 0.3229, 0.4671], ["O", "2a", 0.8001, 0.0282, 0.2177], ["O", "2a", 0.8276, 0.4515, 0.8026], ["O", "2a", 0.9397, 0.191, 0.5527]], "relaxed_in": "r²SCAN", "starting_structure": "a calculated one from the Materials Project"}, "ground_state": {"method": "r²SCAN", "program": "our DFT code", "energy_above_hull_meV_per_atom": 0, "magnetic_order": "none"}, "notes_on_the_results": {"notes": ["Charges from +1 to −1 were calculated, in a supercell of 152 atoms whose images lie 10.9 Å apart. There, at one mean-value k-point, away from Γ, VASP relaxed eleven defect structures with PBEsol, and then, with r²SCAN, the best at each charge that the defect held. A relaxation stops, often at its first step in the second functional, once it is predicted to gain under 4 meV more in the first or 8 meV in the second, and that gain is counted. One that runs out of steps may have up to 50 meV left. The size correction (after Kumagai and Oba) uses a static permittivity of 51 to 102 by axis. Of three sites it is on the one that is lowest at a charge of +1, by 1.16 and 1.25 eV in PBEsol. Its other charges were started only there, and on another site its levels may differ. Of the twelve sites that O has, only three were calculated.", "VASP then ran HSE06 on four of the defect's structures and on the perfect cell, with the atoms held. Those are the states that were stable in r²SCAN or might become so, and the hybrid hasn't tested any other charge. The valence-band top is the perfect cell's highest level, moved by r²SCAN's step from its k-point to the true top, and the gap of 3.8 eV is HSE06's by our DFT code. These values leave out spin–orbit coupling, which narrows the ground state's gap by 0.13 eV.", "Its levels in HSE06 aren't settled, since not every run finished soundly.", "Counting from the valence-band top, the study from r²SCAN's energies, in the same gap, has (+1/0) at 3.27 eV. That study's energy at a charge of 0 isn't plain r²SCAN's, whose self-interaction tends to spread a carrier. The trapped electron's energy is taken from its orbital, as calculated in the same structure without that carrier.", "These further numbers aren't settled. By HSE06's own states, at +1 and 0, (+1/0) lies 0.85 eV below the conduction-band bottom.", "The remaining notes are on the crystal's structure and ground state.", "The ground state's band edges weren't searched for again with spin–orbit coupling, so its gap with that may be too wide.", "Without spin–orbit coupling, a wide gap in r²SCAN of an oxide of Bi is typically within about 10% of the measured edge of absorption."]}, "run_times": {"this_property": ["Our DFT code, r²SCAN single point (38 atoms, 24 k-points): 41 s on 4 vCPUs (AMD EPYC).", "Our DFT code, HSE06 single point with band energies (38 atoms, 30 k-points, bands at 4 k-points): 5.2 min on 32 vCPUs (AMD EPYC).", "Our DFT code, r²SCAN single point with band energies (38 atoms, 50 k-points, bands at 4 k-points): 23 s on 16 vCPUs (AMD EPYC).", "Our DFT code, r²SCAN DFPT Γ-point phonons, permittivity and Born charges with their ground state (38 atoms, 40 k-points, further k-points of its own for the field's response): 6.8 min on 16 vCPUs (AMD EPYC).", "Our DFT code, r²SCAN DFPT Γ-point phonons with their ground state (38 atoms, 120 k-points): 25 min on 16 vCPUs (AMD EPYC).", "pydefect, finite-size charge corrections, 16 runs: 2 to 6 s each on 4 vCPUs, summing to 52 s.", "Its runs, timed or not, include those on the perfect crystal, and the semilocal search for the defect's structures."]}}